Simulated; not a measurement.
{"formula": "SrYCuTe2Se", "space_group": "Cmcm", "property": "Seebeck coefficient against doping and temperature", "of": {"carriers": "holes"}, "method": {"name": "Boltzmann equation at a constant relaxation time, on r²SCAN's bands with spin–orbit coupling and without rVV10", "program": "The DFT code and BoltzTraP2 26.3.1", "known_error": "In our tests on 18 doped crystals with gaps under 1 eV in r²SCAN, it missed 76 measured coefficients by 24 μV/K in the median, and nine in ten by under 100. Our checks add no k-points between the lines that a note describes, so a value can occasionally be off by several times what they show, above all where many bands cross near an edge, as in a supercell."}, "notes": ["Each mass is that of one parabolic band with as many holes and the same conductivity or Seebeck coefficient. Those are of the holes alone, and count the undoped crystal's own among them.", "The values without an axis are for grains of all orientations side by side.", "While one sign of carrier conducts, the coefficient depends on how the relaxation time changes with energy, and not on its length. The second set of values has scattering in proportion to the density of states, which in doped crystals missed measurements by more, nearly always falling short, and sometimes had the wrong sign.", "Doping only moves the Fermi level in the static crystal's bands, which is crude at 10²¹ per cm³. Phonon drag and polarons are left out, and whether the crystal can be so doped or so heated isn't calculated.", "The remaining notes are on the crystal's structure and ground state.", "r²SCAN+rVV10 puts Cu's and Ag's filled d levels too high, so such a compound's gap is typically 0.6 to 1.1 eV too narrow, and can close.", "With spin–orbit coupling a gap in r²SCAN+rVV10 is usually too narrow, so it needn't be nearer the real one than the gap without."], "caution": "Some of these results are doubtful; see the notes after them.", "values": {"net_doping_per_cm3": [1e+18, 1e+19, 1e+20, 1e+21], "seebeck_coefficient_microvolt_per_K": {"300 K": [406, 223, 102, 28], "600 K": [538, 345, 176, 59], "900 K": [341, 411, 231, 90]}, "seebeck_coefficient_with_scattering_by_density_of_states_microvolt_per_K": {"300 K": [325, 142, 40, 1], "600 K": [438, 246, 92, 9], "900 K": [196, 310, 141, 21]}, "seebeck_coefficient_by_axis_microvolt_per_K": {"a": {"300 K": [399, 216, 97, 30], "600 K": [532, 340, 175, 62], "900 K": [309, 410, 233, 92]}, "b": {"300 K": [430, 246, 114, 26], "600 K": [559, 365, 188, 57], "900 K": [406, 424, 238, 86]}, "c": {"300 K": [394, 212, 95, 25], "600 K": [520, 327, 157, 54], "900 K": [316, 389, 209, 89]}}, "conductivity_over_relaxation_time_1e18_per_ohm_m_s": {"300 K": [0.055, 0.52, 4.3, 28], "600 K": [0.044, 0.44, 4.0, 27], "900 K": [0.058, 0.38, 3.5, 25]}, "conductivity_over_relaxation_time_by_axis_1e18_per_ohm_m_s": {"a": {"300 K": [0.087, 0.81, 6.1, 43], "600 K": [0.066, 0.64, 5.7, 41], "900 K": [0.086, 0.55, 5.1, 38]}, "b": {"300 K": [0.042, 0.42, 4.3, 31], "600 K": [0.041, 0.41, 4.0, 30], "900 K": [0.055, 0.38, 3.7, 28]}, "c": {"300 K": [0.037, 0.34, 2.5, 11], "600 K": [0.026, 0.26, 2.2, 11], "900 K": [0.031, 0.2, 1.8, 11]}}, "undoped_seebeck_coefficient_microvolt_per_K": {"600 K": -61, "900 K": -69}, "undoped_seebeck_coefficient_with_scattering_by_density_of_states_microvolt_per_K": {"600 K": -138, "900 K": -180}, "undoped_seebeck_coefficient_by_axis_microvolt_per_K": {"a": {"600 K": -108, "900 K": -118}, "b": {"600 K": 26, "900 K": 32}, "c": {"600 K": -58, "900 K": -88}}, "undoped_conductivity_over_relaxation_time_1e18_per_ohm_m_s": {"600 K": 0.0021, "900 K": 0.046}, "undoped_conductivity_over_relaxation_time_by_axis_1e18_per_ohm_m_s": {"a": {"600 K": 0.0033, "900 K": 0.073}, "b": {"600 K": 0.0018, "900 K": 0.04}, "c": {"600 K": 0.0012, "900 K": 0.026}}, "undoped_carriers_of_each_sign_per_cm3": {"600 K": 2.2e+16, "900 K": 5.2e+17}, "fermi_level_below_the_valence_band_top_eV": {"300 K": [-0.05, 0.01, 0.12, 0.37], "600 K": [-0.18, -0.06, 0.09, 0.36], "900 K": [-0.32, -0.16, 0.04, 0.33]}, "conductivity_mass_in_electron_masses": {"300 K": [0.51, 0.54, 0.66, 0.99], "600 K": [0.63, 0.64, 0.71, 1.0], "900 K": [0.74, 0.75, 0.8, 1.1]}, "seebeck_mass_in_electron_masses": {"300 K": [0.51, 0.54, 0.8, 0.93], "600 K": [0.71, 0.73, 0.84, 1.0], "900 K": [0.84, 0.84, 0.89, 1.1]}, "highest_power_factor_over_relaxation_time_1e10_W_per_m_K2_s": {"300 K": 4.6, "600 K": 13, "900 K": 23}, "doping_at_that_power_factor_per_cm3": {"300 K": 1e+20, "600 K": 2e+20, "900 K": 4e+20}, "seebeck_coefficient_at_that_power_factor_microvolt_per_K": {"300 K": 87, "600 K": 126, "900 K": 142}, "with_a_coefficient_of_at_least_100_microvolt_per_K": {"highest_power_factor_over_relaxation_time_1e10_W_per_m_K2_s": {"300 K": 4.5}, "doping_at_that_power_factor_per_cm3": {"300 K": 1e+20}, "seebeck_coefficient_at_that_power_factor_microvolt_per_K": {"300 K": 101}}, "gap_of_these_bands_eV": 0.75}, "structure": {"cell": {"a": 4.257, "b": 14.279, "c": 10.74}, "sites": [["Sr", "4c", 0, 0.2684, 0.25], ["Y", "4a", 0, 0, 0], ["Cu", "4c", 0, 0.5256, 0.25], ["Te", "8f", 0, 0.3551, 0.5647], ["Se", "4c", 0, 0.9302, 0.25]], "relaxed_in": "r²SCAN+rVV10", "starting_structure": "a calculated one from the Open Quantum Materials Database"}, "ground_state": {"method": "r²SCAN+rVV10", "program": "dft", "energy_above_hull_meV_per_atom": 8, "magnetic_order": "none"}, "notes_on_the_results": {"notes": ["The undoped crystal's own electrons and holes change the coefficient by 10 μV/K or more up to 10¹⁸ per cm³ at 900 K, and the second set's often at heavier doping and lower temperature too. Those values hang on the gap, and on giving electrons and holes the same relaxation time. r²SCAN usually makes a gap too narrow. HSE06 gives these bands a gap of 1.10 eV.", "The bands have a gap of 0.75 eV, against a gap of 0.91 eV without spin–orbit coupling.", "Within 0.3 eV of their top, the valence bands have maxima at Γ (one valley) and at Γ (one valley, 0.09 eV lower).", "The sums count the calculated bands' states within 1.2 eV of the band edges, with BoltzTraP2's limit on the Fermi function's argument (fd._FD_XMAX) set to 60. For the second set, our script finds the mean squared velocity at each energy in bins of 0.005 meV, on up to eight randomly shifted k-meshes.", "BoltzTraP2 interpolated the bands from 335 k-points that symmetry leaves distinct, and misses further points near the edges by about 1 meV. The crystal's lattice planes lie up to 10.7 Å apart, so each k-point near a band edge was put on a line of 12 across the zone, at right angles to those planes. As a check, the sums were repeated with lines of half as many, and with a Fourier series that is smoother from one line to the next, each time with other random shifts. That changes the given tables of Seebeck coefficients and conductivities by 5% or less, with a coefficient's size taken as at least 86 μV/K and at most 500.", "The undoped values hang on the gap, and the coefficient above all on the assumption that electrons and holes have the same relaxation time. At 600 K they hold only for a perfect crystal, since a real one's defects can outnumber so few carriers. At 300 K so few carriers cross the gap that they aren't given.", "The highest power factor is sought among the dopings of 10¹⁷ to 10²¹ per cm³ that give the coefficient the carriers' own sign, and leave the Fermi level within 0.5 eV of the gap. At 300 K its coefficient is under 100 μV/K in size, so the carriers' own conduction of heat would leave a poor thermoelectric."]}, "run_times": {"this_property": ["r²SCAN single point, 2 runs (12 atoms): 12 s (48 k-points) and 23 s (144 k-points) on 4 vCPUs (AMD EPYC).", "r²SCAN single point with band energies (12 atoms, 80 k-points, bands at 99 k-points): 15 s on 16 vCPUs (AMD EPYC).", "r²SCAN single point with band energies (12 atoms, 80 k-points, bands at 8 k-points): 18 s on 4 vCPUs (AMD EPYC).", "r²SCAN+SOC single point with band energies, 3 runs (12 atoms, 81 k-points): from 31 s (bands at 34 k-points) to 63 s (bands at 73 k-points) on 16 vCPUs (Intel Xeon), summing to 2.5 min.", "r²SCAN+SOC single point with band energies (12 atoms, 81 k-points, bands at 187 k-points): 2.3 min on 16 vCPUs (Intel Xeon).", "BoltzTraP2, band interpolation and Boltzmann transport, 3 runs (12 atoms, 9 bands): from 9 s (228 irreducible k-points) to 14 s (335 irreducible k-points) on 4 vCPUs (AMD EPYC), summing to 36 s.", "BoltzTraP2, band interpolation and search for valleys (12 atoms, 9 bands, 154 irreducible k-points): 2 s on 4 vCPUs (Intel Xeon).", "Together these used 86 vCPU-minutes."]}}